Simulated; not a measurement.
{"formula": "Ag2PdO2", "space_group": "Immm", "property": "relaxed structure and ground state", "method": {"name": "BLYP", "program": "dft", "in_general": "The crystal is relaxed with density functional theory in a plane-wave PAW code, using BLYP, a GGA functional, with spin. DFT starts from a learned potential's guess (PET-MAD or PET-OMat) where that lies near the starting structure, and from the starting structure too where the guess goes far. A few collinear magnetic orders are tried wherever a moment survives, and the relaxation keeps the starting symmetry unless such an order lowers it. All this is at 0 K, for perfectly ordered crystals, without zero-point energy, spin–orbit coupling, a Hubbard U or long-range dispersion forces."}, "structure": {"cell": {"a": 3.12, "b": 4.559, "c": 10.9}, "sites": [["Ag", "4i", 0, 0, 0.3584], ["Pd", "2a", 0, 0, 0], ["O", "4j", 0.5, 0, 0.1271]], "relaxed_in": "BLYP", "starting_structure": "a measured one from the Crystallography Open Database", "before_relaxation": {"space_group": "Immm", "cell": {"a": 3.008, "b": 4.555, "c": 9.898}, "sites": [["Ag", "4i", 0, 0, 0.3576], ["Pd", "2a", 0, 0, 0], ["O", "4j", 0.5, 0, 0.1373]]}}, "values": {"volume_Å3_per_atom": 15.51, "density_g_per_cm3": 7.59, "formation_energy_eV_per_atom": -0.264, "band_gap_eV": 0.0, "magnetic_order": "none"}, "measured": ["Measured at an unlisted temperature: a = 3.008 Å, b = 4.555 Å and c = 9.898 Å (Schreyer and Jansen, Solid State Sciences, 2001; COD 1509691). The relaxed volume is 14.3% larger. In the measured cell, the relaxed fractional coordinates put every atom within 0.11 Å of its measured place."], "notes_on_the_results": {"notes": ["Relaxed Ag₂PdO₂: space group Immm, 5 atoms in the primitive cell, 15.51 Å³ per atom, 7.59 g/cm³", "Neighbours: Ag has 4 O (2 at 2.28 and 2 at 2.96 Å, the nearest two 172° apart) and 3 Ag (1 at 3.09 and 2 at 3.12 Å) [AgO₄, with angles of 63, 93 and 172°]. Pd has 4 O at 2.09 Å [PdO₄ square, angles 83 to 97°]. O has 2 Pd at 2.09 Å and 4 Ag (2 at 2.28 and 2 at 2.96 Å). The shortest Pd–Pd distance is 3.12 Å and Ag–Pd 3.16 Å.", "The strongest bonds, judged by their lengths, form layers, and the shortest contact between those is Ag–O at 2.96 Å. The longer bonds between the layers would make it count as three-dimensional if all were about 0.1 Å shorter, so calling it layered says little about how firmly the layers hold.", "Formation energy: −0.264 eV per atom, from fcc Ag (space group Fm-3m), fcc Pd (space group Fm-3m, ferromagnetic in BLYP, unlike the real metal) and O₂ molecules.", "Magnetism: no moments. No lower state came from starting with parallel spins.", "Band gap (BLYP): none, as the valence and conduction bands overlap, by at least 0.13 eV. The density of states at the Fermi level, averaged over about 0.1 eV, is 0.06 per eV per atom."]}, "run_times": {"this_calculation": ["BLYP single point, 4 runs (5 atoms): from 2 s (384 k-points, light settings) to 6 s (384 k-points, spin-polarised, light settings) on 4 vCPUs (AMD EPYC), summing to 16 s.", "BLYP relaxation, 2 runs (5 atoms): 10 s (480 k-points, 3 steps) and 41 s (320 k-points, 16 steps) on 4 vCPUs (AMD EPYC).", "BLYP relaxation (5 atoms, 1,296 k-points, 3 steps): 12 s on 16 vCPUs (AMD EPYC).", "BLYP single point with band energies, 2 runs (5 atoms, 560 k-points): 3 s (bands at 8 k-points) and 10 s (bands at 478 k-points) on 4 vCPUs (AMD EPYC).", "BLYP single point with band energies (5 atoms, 560 k-points, bands at 1,513 k-points): 8 s on 16 vCPUs (AMD EPYC).", "Together these used 11 vCPU-minutes."]}}